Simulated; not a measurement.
{"formula": "SrZnOS", "space_group": "P6_3mc", "property": "lattice thermal conductivity", "of": {"temperature_K": 300}, "method": {"name": "the phonons' Boltzmann equation with three-phonon, four-phonon and isotope scattering, and wave-like tunnelling between branches, on forces from r²SCAN", "program": "The DFT code, phono3py 4.13 and FourPhonon 1.3, with our own scripts for the force constants", "known_error": "In our test of r²SCAN near 300 K on 44 crystals that are bonded in three dimensions, it lay typically 13% above single crystals' measured values and 50% above polycrystals', and one in ten was off by a factor of 2."}, "notes": ["The crystal is taken as perfectly ordered, and any mixing of its elements on one kind of site, as in a solid solution, would usually lower the conductivity, and greatly if their masses differ widely.", "The conductivity is a mean over directions, for the perfect lattice as it is at 0 K, whether or not that survives to this temperature.", "The force constants were fitted to the forces in 108 randomly displaced supercells, with Born charges found by perturbation theory with r²SCAN.", "The strongest bonds set the cubic forces' share, which says little of a loosely held atom.", "The carriers' medians are weighted by the heat that each mode carries, and that of the free path needn't be the product of the other two. These medians follow whichever modes still carry the heat, so more scattering can raise them.", "Branches are counted from the lowest at each wavevector.", "The phonons' mesh has 1,445 wavevectors, and a listed mode's share of the heat is that of all its equivalent wavevectors together. The modes nearest Γ also stand for the longer waves that the mesh misses, so their shares, and those of the lowest frequencies, depend on the mesh.", "Tunnelling between branches is in the conductivity, and is left out of the shares of the heat and of the medians.", "The grains' walls are taken to scatter every phonon. The values by axis within one grain include tunnelling.", "Wavevectors q are in the reciprocal axes of the conventional cell.", "The remaining notes are on the crystal's structure and ground state.", "The gap in r²SCAN is typically 20 to 30% too narrow, by our tests."], "caution": "Some of these results are doubtful; see the notes after them.", "structure": {"cell": {"a": 3.911, "c": 11.575}, "sites": [["Sr", "2b", "1/3", "2/3", 0], ["Zn", "2a", 0, 0, 0.2307], ["O", "2a", 0, 0, 0.0678], ["S", "2b", "1/3", "2/3", 0.3038]], "relaxed_in": "r²SCAN", "starting_structure": "a calculated one, made by putting other elements into a structure from the Materials Project or the Crystallography Open Database and relaxing it with the learned potential PET-OMat"}, "values": {"conductivity_W_per_m_K": 5.8, "conductivity_by_axis_W_per_m_K": {"a": 6.1, "b": 6.1, "c": 5.2}, "isotopically_pure_conductivity_W_per_m_K": 5.9, "conductivity_in_100_nm_grains_W_per_m_K": 3.8, "conductivity_by_axis_within_one_100_nm_grain_W_per_m_K": {"a": 4.3, "b": 4.3, "c": 2.8}, "frequency_below_which_heat_is_carried_in_100_nm_grains_cm-1": {"50%": 79, "90%": 184}, "percent_of_heat_by_the_lowest_three_branches_in_100_nm_grains": 45, "lattice_thermal_diffusivity_mm2_per_s": 3.0, "isochoric_heat_capacity_MJ_per_m3_K": 1.91, "heat_carriers": {"median_free_path_nm": 30, "median_speed_km_per_s": 2.6, "median_lifetime_ps": 9.9, "percent_of_heat_capacity_that_carries_half_the_heat": 1.4}, "frequency_below_which_heat_is_carried_cm-1": {"50%": 59, "90%": 144}, "percent_of_heat_by_frequency_cm-1": {"0 to 25": 17, "25 to 50": 26, "50 to 75": 19, "75 to 100": 12, "100 to 125": 11, "125 to 150": 5, "150 to 175": 2, "175 to 200": 2, "200 to 225": 0, "225 to 250": 1, "over 250": 5}, "percent_of_heat_by_branch": {"1": 24, "2": 16, "3": 20, "4": 4, "5": 9, "6": 3, "7 to 24": 24}, "modes_that_carry_the_most_heat": [{"branch": 1, "at": "q = (1/17, 0, 1/5)", "equivalent_wavevectors": 12, "frequency_cm-1": 21, "speed_km_per_s": 2.7, "lifetime_ps": 160, "percent_of_heat": 7.0}, {"branch": 3, "at": "q = (1/17, 0, 0)", "equivalent_wavevectors": 6, "frequency_cm-1": 31, "speed_km_per_s": 5.2, "lifetime_ps": 55, "percent_of_heat": 5.1}, {"branch": 1, "at": "q = (1/17, 0, 0)", "equivalent_wavevectors": 6, "frequency_cm-1": 16, "speed_km_per_s": 2.6, "lifetime_ps": 140, "percent_of_heat": 3.3}, {"branch": 3, "at": "q = (0, 0, 1/5)", "equivalent_wavevectors": 2, "frequency_cm-1": 27, "speed_km_per_s": 4.7, "lifetime_ps": 100, "percent_of_heat": 2.9}, {"branch": 3, "at": "q = (1/17, 0, 1/5)", "equivalent_wavevectors": 12, "frequency_cm-1": 41, "speed_km_per_s": 5.0, "lifetime_ps": 17, "percent_of_heat": 2.7}, {"branch": 2, "at": "q = (1/17, 0, 1/5)", "equivalent_wavevectors": 12, "frequency_cm-1": 23, "speed_km_per_s": 2.7, "lifetime_ps": 59, "percent_of_heat": 2.7}, {"branch": 2, "at": "q = (1/17, 0, 0)", "equivalent_wavevectors": 6, "frequency_cm-1": 17, "speed_km_per_s": 2.9, "lifetime_ps": 72, "percent_of_heat": 2.1}, {"branch": 1, "at": "q = (1/17, 1/17, 1/5)", "equivalent_wavevectors": 12, "frequency_cm-1": 28, "speed_km_per_s": 2.5, "lifetime_ps": 48, "percent_of_heat": 1.5}], "heat_capacity_weighted_anharmonic_linewidth_percent_of_frequency": 1.9, "cubic_forces_at_classical_thermal_displacements_percent_of_harmonic": 22, "four_phonon_percent_of_heat_carrying_phonons_scattering": 11, "tunnelling_percent_of_conductivity": 1}, "ground_state": {"method": "r²SCAN", "program": "dft", "energy_above_hull_meV_per_atom": 0, "magnetic_order": "none"}, "notes_on_the_results": {"notes": ["The conductivity would be 13% higher without four-phonon scattering, and 2% lower in the relaxation-time approximation.", "Our own correction for the longest sound waves, which phono3py's mesh samples poorly, gives 11% of the conductivity.", "By the fitted force constants, the lowest optical mode at Γ is 64 cm⁻¹, moving the atoms mostly perpendicular to c, with 46% of its kinetic energy on Sr, 37% on Zn and 10% on S; and the lowest mode of the waves that double the cell, at A, is 39 cm⁻¹, moving the atoms mostly perpendicular to c, with 44% of its kinetic energy on Sr, 34% on Zn and 14% on S. Under 40 cm⁻¹ the fit can be off by tens of cm⁻¹, and can hide a weak instability. A mode can be low because its atoms are heavy, so these shares needn't show which atom is held most loosely.", "A separate calculation of its harmonic spectrum, by frozen waves, found no imaginary mode at its own wavevectors."]}, "run_times": {"this_property": ["Drawing of randomly displaced supercells: 1 s on 4 vCPUs (AMD EPYC).", "r²SCAN single point, 110 runs: from 5 s (24 atoms, 4 k-points) to 23 s (40 atoms, 8 k-points) on 4 vCPUs, summing to 25 min.", "r²SCAN single point, 2 runs (40 atoms, 10 k-points): 10 to 11 s each on 16 vCPUs (AMD EPYC).", "r²SCAN DFPT permittivity and Born charges with their ground state (8 atoms, 72 k-points, further k-points of its own for the field's response): 35 s on 4 vCPUs (AMD EPYC).", "phono3py and FourPhonon, phonon Boltzmann transport with three-phonon scattering and randomly sampled four-phonon processes, after a fit of force constants to given forces (8 atoms, 1,445 three-phonon q-points): 3.2 min on 16 vCPUs (AMD EPYC).", "Together these used 2.6 vCPU-hours."]}}